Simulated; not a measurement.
{"formula": "AgIn3As2Se2", "space_group": "P-4m2", "property": "shifts of the vibrations at Γ with pressure", "method": {"name": "harmonic modes at Γ, from force constants by displacements in r²SCAN+rVV10, in cells with 2% less and more volume, with the shape and atoms relaxed", "program": "The DFT code, with our own scripts for the modes and their slopes", "known_error": "In our only test on a metal, Sb, the slope was nearly twice the measured one, while in 14 insulators without moments, half of 62 measured slopes, all under 10 cm⁻¹ per GPa, were met within 0.4."}, "notes": ["A Grüneisen parameter is −d ln ν/d ln V, and a slope is that times the frequency over the bulk modulus, both at zero pressure and 0 K.", "Under 50 cm⁻¹ neither a Grüneisen parameter nor a slope counts as a value, since a small error in the forces can change them much.", "In our tests, two codes' Grüneisen parameters differed by up to 0.15 for lines above 170 cm⁻¹, and mostly by up to 0.4 for those from 90 to 150, and none under 90 was compared. For a line near 90 cm⁻¹ that pressure softens fast, they were −5.9 and −4.4.", "In our tests on 20 non-magnetic metals in r²SCAN, 1.5 times the k-points along each axis changed the highest line's Grüneisen parameter by 3% or less in 18, and by 10 and 14% in the other two.", "The k-points can move a metal's low modes far: in our tests a denser mesh raised one by half in one metal, and made a large imaginary one real in another.", "The remaining notes are on the crystal's structure and ground state.", "r²SCAN+rVV10 puts Cu's and Ag's filled d levels too high, so such a compound's gap is typically 0.6 to 1.1 eV too narrow, and can close."], "caution": "Some of these results are doubtful; see the notes after them.", "structure": {"cell": {"a": 4.267, "c": 12.253}, "sites": [["Ag", "1a", 0, 0, 0], ["In", "1d", 0, 0, 0.5], ["In", "2f", 0.5, 0.5, 0.2507], ["As", "2g", 0, 0.5, 0.375], ["Se", "2g", 0, 0.5, 0.8741]], "relaxed_in": "r²SCAN+rVV10", "starting_structure": "a calculated one, made by putting other elements into a structure from the Materials Project or the Crystallography Open Database and relaxing it with the learned potential PET-OMat"}, "values": {"highest_mode_slope_cm-1_per_GPa": 4.5, "highest_mode_gruneisen_parameter": 1.12, "least_gruneisen_parameter_of_modes_from_50_cm-1": -1.6, "modes": [{"frequency_cm-1": 26, "symmetry": "E", "allowed_in": "Raman and infrared", "gruneisen_parameter": null, "slope_cm-1_per_GPa": null, "kinetic_energy_and_motion": "Ag 55%, Se 25%, In 16%"}, {"frequency_cm-1": 42, "symmetry": "E", "allowed_in": "Raman and infrared", "gruneisen_parameter": null, "slope_cm-1_per_GPa": null, "kinetic_energy_and_motion": "In 67%, As 22%"}, {"frequency_cm-1": 50, "symmetry": "E", "allowed_in": "Raman and infrared", "gruneisen_parameter": null, "slope_cm-1_per_GPa": null, "kinetic_energy_and_motion": "In 69%, As 20%"}, {"frequency_cm-1": 89, "symmetry": "B2", "allowed_in": "Raman and infrared", "gruneisen_parameter": 1.8, "slope_cm-1_per_GPa": 2.8, "kinetic_energy_and_motion": "Ag 66%, In 18%"}, {"frequency_cm-1": 91, "symmetry": "A1", "allowed_in": "Raman", "gruneisen_parameter": 1.7, "slope_cm-1_per_GPa": 2.7, "kinetic_energy_and_motion": "In 56%, Se 31%"}, {"frequency_cm-1": 136, "symmetry": "B2", "allowed_in": "Raman and infrared", "gruneisen_parameter": 1.7, "slope_cm-1_per_GPa": 4.0, "kinetic_energy_and_motion": "In 45%, Se 32%, Ag 19%"}, {"frequency_cm-1": 147, "symmetry": "E", "allowed_in": "Raman and infrared", "gruneisen_parameter": 2.7, "slope_cm-1_per_GPa": 7.0, "kinetic_energy_and_motion": "Se 68%, Ag 30%"}, {"frequency_cm-1": 189, "symmetry": "A1", "allowed_in": "Raman", "gruneisen_parameter": 1.32, "slope_cm-1_per_GPa": 4.4, "kinetic_energy_and_motion": "Se 53%, As 42%"}, {"frequency_cm-1": 190, "symmetry": "E", "allowed_in": "Raman and infrared", "gruneisen_parameter": 1.75, "slope_cm-1_per_GPa": 5.8, "kinetic_energy_and_motion": "Se 62%, In 36%; stretches In–Se"}, {"frequency_cm-1": 197, "symmetry": "B2", "allowed_in": "Raman and infrared", "gruneisen_parameter": 1.24, "slope_cm-1_per_GPa": 4.3, "kinetic_energy_and_motion": "In 55%, Se 44%; stretches In–Se"}, {"frequency_cm-1": 217, "symmetry": "E", "allowed_in": "Raman and infrared", "gruneisen_parameter": 1.35, "slope_cm-1_per_GPa": 5.2, "kinetic_energy_and_motion": "As 65%, In 32%; stretches In–As"}, {"frequency_cm-1": 218, "symmetry": "E", "allowed_in": "Raman and infrared", "gruneisen_parameter": 1.33, "slope_cm-1_per_GPa": 5.1, "kinetic_energy_and_motion": "As 66%, In 33%; stretches In–As"}, {"frequency_cm-1": 225, "symmetry": "B2", "allowed_in": "Raman and infrared", "gruneisen_parameter": 1.12, "slope_cm-1_per_GPa": 4.4, "kinetic_energy_and_motion": "As 63%, In 37%; stretches In–As"}, {"frequency_cm-1": 228, "symmetry": "A1", "allowed_in": "Raman", "gruneisen_parameter": 1.12, "slope_cm-1_per_GPa": 4.5, "kinetic_energy_and_motion": "As 44%, In 39%, Se 16%; stretches In–As"}], "bulk_modulus_GPa": 57, "percent_change_of_axes_for_1_percent_of_volume": {"a": 0.33, "c": 0.35}}, "ground_state": {"method": "r²SCAN+rVV10", "program": "dft", "energy_above_hull_meV_per_atom": 11, "magnetic_order": "none"}, "notes_on_the_results": {"notes": ["If it's really a metal, free electrons largely hide the infrared lines.", "A separate calculation of its harmonic spectrum, by frozen waves, found no imaginary mode at its own wavevectors."]}, "run_times": {"this_property": ["r²SCAN+rVV10 relaxation in a fixed cell, 3 runs (8 atoms, 384 k-points): from 10 s (1 step) to 21 s (3 steps) on 16 vCPUs, summing to 51 s.", "r²SCAN+rVV10 relaxation in a fixed cell, 2 runs (8 atoms, 384 k-points, 4 steps): 4 s each on one H100 GPU.", "r²SCAN+rVV10 finite-difference Γ-point phonons with their ground state, 3 runs (8 atoms, 384 k-points): 4.2 to 4.9 min each on 16 vCPUs (AMD EPYC), summing to 14 min.", "Together these used 3.9 vCPU-hours and 8 s of an H100."]}}